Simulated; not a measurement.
{"formula": "AgCu3O2", "space_group": "R-3m", "property": "point defect", "of": {"defect": "Ag vacancy"}, "method": {"name": "r²SCAN supercell at one k-point, searched from several starting structures in PBEsol, corrected for its size, and set against HSE06's band edges", "program": "VASP 6.6.1, with our DFT code for the band edges and the permittivity, and pydefect 0.10.1 for the correction"}, "notes": ["Charges from +1 to −1 were calculated, in a supercell of 54 atoms whose images lie 9.8 Å apart. There, at one mean-value k-point, away from Γ, VASP relaxed nine defect structures with PBEsol, and then, with r²SCAN, the best at each charge that the defect held. A relaxation stops, often at its first step in the second functional, once it is predicted to gain under 4 meV more in the first or 8 meV in the second, and that gain is counted. One that runs out of steps may have up to 50 meV left. The size correction (after Kumagai and Oba) uses a static permittivity of 7.6 to 10.5 by axis.", "The remaining notes are on the crystal's structure and ground state.", "r²SCAN binds monovalent Cu in oxides too weakly against divalent Cu and the metal, by about 0.1 eV for each Cu atom in our test against measurement. So it makes Cu₂O unstable against CuO and Cu, though the real one is stable.", "r²SCAN puts Cu's and Ag's filled d levels too high, so such a compound's gap is typically 0.8 to 1.5 eV too narrow, and can close."], "caution": "Some of these results are doubtful; see the notes after them.", "structure": {"cell": {"a": 5.671, "c": 9.123}, "sites": [["Ag", "3a", 0, 0, 0], ["Cu", "9e", 0.5, 0, 0], ["O", "6c", 0, 0, 0.2457]], "relaxed_in": "r²SCAN", "starting_structure": "a calculated one from the Open Quantum Materials Database"}, "values": {"host_band_gap_eV": 1.95, "stable_charges": [0, -1], "transition_levels": [{"charges": "0/-1", "above_valence_band_eV": 0.12, "below_conduction_band_eV": 1.83, "kind": "shallow acceptor"}], "formation_energy_with_fermi_level_at_valence_band_top_eV": {"0": 1.36, "-1": 1.48}, "formation_energy_with_fermi_level_in_mid_gap_eV": 0.5, "growth_for_these_energies": {"favours_the_defect": "most", "chemical_potentials_from_elements_at_0_K_eV": {"Ag": 0.0}, "in_equilibrium_with": ["the phases into which the crystal would decompose, in its place", "elemental Ag"]}}, "ground_state": {"method": "r²SCAN", "program": "our DFT code", "energy_above_hull_meV_per_atom": 77, "magnetic_order": "none"}, "notes_on_the_results": {"notes": ["Aligned by the mean electrostatic potential, HSE06's valence-band top lies 0.75 eV below r²SCAN's, and its conduction-band bottom 0.30 eV above r²SCAN's, whose gap is 0.91 eV with the supercell's settings. Unless it is said below, a deep level stays put while those edges move, so its depth changes by that edge's shift.", "The level (0/−1) is shallow: no deeper state of its hole was found by a search that began in PBEsol, and a hydrogen-like model with a calculated band mass of 0.79 free-electron masses binds it by roughly 0.12 eV.", "At a charge of −1, its 2 nearest O (at first 2.24 Å away) move about 0.1 Å inwards.", "These energies put the crystal 77 meV per atom above its competing phases of other formulas, so it is taken as level with them, which narrows the chemical potentials' range or fixes them.", "These numbers aren't settled, and are only for information. With the Fermi level at the valence-band top, the formation energy came out at 6.34 eV at a charge of +1.", "O₂ is taken as no richer than at 1000 K and 1 bar, and all else is at 0 K. With the Fermi level less than 0.47 eV below the conduction-band bottom its energy is below zero, so it would form until it had pushed the Fermi level back. No growth is in equilibrium with so unstable a crystal. Its own atoms' chemical potentials are on average 0.08 eV higher than those that are used, and one element's may be many times that, which would shift the formation energies, but not the levels.", "The remaining notes are on the crystal's structure and ground state.", "The crystal's relaxation moved far from the starting structure."], "on_the_method": {"known_error": "This sort of defect wasn't checked systematically, but donors' levels deeper than 0.1 eV were 0.4 eV from measured ones on average, and anion vacancies' 0.6 eV; formation energies were 0.5 eV off for Schottky and Frenkel pairs, nearly all in halides, and a like calculation of neutral oxygen vacancies was 0.8 eV off."}}, "run_times": {"this_property": ["Our DFT code, r²SCAN single point (6 atoms, 5×5×5 k-mesh): 5 s on 4 vCPUs (Intel Xeon).", "Our DFT code, HSE06 single point with band energies (6 atoms, 175 k-points, bands at 4 k-points): 43 s on 16 vCPUs (AMD EPYC).", "Our DFT code, r²SCAN single point with band energies (6 atoms, 200 k-points, bands at 4 k-points): 5 s on 4 vCPUs (Intel Xeon).", "Our DFT code, r²SCAN DFPT Γ-point phonons, permittivity and Born charges with their ground state (6 atoms, 7×7×7 k-mesh, further k-points of its own for the field's response): 22 s on 16 vCPUs (AMD EPYC).", "pydefect, finite-size charge corrections, 8 runs: 2 s each on 4 vCPUs (AMD EPYC), summing to 16 s.", "Its runs, timed or not, include those on the perfect crystal, and any on an element, but not those behind its hull of competing phases."]}}